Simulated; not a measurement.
{"material": "amorphous Nb₀.₉Y₀.₁O₂.₄ on InAs", "family": "amorphous insulators on silicon, germanium and other cubic channels", "design": {"channel": "InAs", "host": "Nb", "guest": "Y", "share": 0.1, "nitrogen": 0}, "what": "one cell of amorphous Nb₀.₉Y₀.₁O₂.₄", "formula": "Nb27Y3O72", "method": "Quenched from the melt with the learned potential PET-MAD, which also gave the vibrations, and relaxed with its cell in r²SCAN (our DFT code). The gap with vibrations is from one snapshot, so its difference from the gap at rest is noisy. A gap is at Γ. It passes over one filled level for every 20 anions, and up to as many empty ones that are spread over fewer than ten atoms. The number of empty levels that are passed over is 0 in r²SCAN, 0 in HSE06, and in dielectric-dependent PBE0 0 at rest and 1 in the snapshot. So those four gaps may not all end on the same level. With no empty level passed over in each, and the same filled ones, the gaps would be 3.62, 4.65, 5.36 and 4.93 eV. Our DFT code is version 0.2.0, and VASP is version 6.6.1, in our patched build r10. PET-MAD gives forces in two ways, as the gradient of its energy and by a quicker direct prediction, which needn't agree with it. This cell was quenched with the gradient, and the glasses in the method's own check against measurements with the direct forces. The optical permittivity is from r²SCAN in VASP.", "check_against_measurements": {"summary": "This method failed its check, against internal photoemission from one group on 12 channels and photoemission from seven groups on silicon. Between channels, a change in the insulator's conduction edge over the channel's valence edge was 0.68 eV off (root mean square), where 0.5 was allowed and predicting no change gives 0.70. A change of insulator was 0.69 eV off for electrons, against 0.64, and 0.87 for holes, against 0.92. Without silica, both were about twice as far off as predicting no change. Against internal photoemission, the conduction edges of insulators other than silica lay 0.5 eV too low on silicon, on average, and 0.5 eV too high on germanium. Barriers for holes were 0.7 eV too high on average, and Al₂O₃'s and HfO₂'s on silicon 0.9 to 2.3 eV too high. Nine of the alloy channels weren't compared, SiGe among them. The channel's gap, which the barrier for electrons subtracts, is unchecked, as are the density, the permittivity and the bonds.", "properties": {}}, "caveats": ["By our own rule, a cell is partly crystallised if its cations' strongest Bragg peak is over half a perfect crystal's. Glassy ones have 0.15 to 0.4 of it, and some lie between.", "The hybrid's gaps of these glasses can miss those of real films by about 2 eV either way. Silica's is 9.9 eV against a measured 8.9 (Afanas'ev and Stesmans, 2000)."], "quench_ps": 13.8, "partly_crystallised": false, "density_g_cm3": 4.152, "optical_permittivity_zz": 4.11, "gap_ev": {"r2scan": 3.624, "hse06": 4.653, "dielectric_dependent_pbe0": 5.356, "dielectric_dependent_pbe0_with_vibrations": 5.108}, "cations": {"Nb": {"anions_around": 5.407, "median_bond_angstrom": 1.95}, "Y": {"anions_around": 7.333, "median_bond_angstrom": 2.325}}, "largest_force_left_ev_angstrom": 0.035, "structure_from_learned_potential": {"lattice_angstrom": [[11.757, 0.0, 0.0], [0.0, 11.757, 0.0], [0.0, 0.0, 11.757]], "sites_fractional": [["O", 0.0432, 0.7689, 0.6042], ["O", 0.4679, 0.9624, 0.5855], ["O", 0.1785, 0.5652, 0.5737], ["O", 0.5419, 0.3831, 0.6843], ["Nb", 0.4495, 0.5525, 0.6989], ["Y", 0.762, 0.9005, 0.3671], ["O", 0.9273, 0.1585, 0.8872], ["Nb", 0.7295, 0.6128, 0.5513], ["O", 0.7144, 0.7159, 0.4458], ["O", 0.1855, 0.7745, 0.7782], ["Nb", 0.997, 0.6705, 0.2858], ["O", 0.489, 0.218, 0.3792], ["O", 0.3064, 0.4435, 0.7505], ["O", 0.8881, 0.7712, 0.3111], ["O", 0.5518, 0.9442, 0.0555], ["Nb", 0.2184, 0.4026, 0.5948], ["Nb", 0.6306, 0.082, 0.116], ["Nb", 0.9285, 0.8838, 0.6589], ["O", 0.6949, 0.129, 0.9812], ["Nb", 0.2905, 0.8456, 0.8767], ["O", 0.8127, 0.4808, 0.4985], ["O", 0.7226, 0.9779, 0.183], ["O", 0.6356, 0.3648, 0.9126], ["Nb", 0.0324, 0.1006, 0.2912], ["O", 0.0394, 0.2815, 0.3197], ["O", 0.3792, 0.1841, 0.8141], ["O", 0.346, 0.3274, 0.234], ["O", 0.1765, 0.2893, 0.7014], ["O", 0.6789, 0.0653, 0.4311], ["O", 0.3755, 0.7464, 0.9543], ["O", 0.2133, 0.1714, 0.2381], ["O", 0.2788, 0.301, 0.4898], ["O", 0.0137, 0.8147, 0.0642], ["Nb", 0.7853, 0.0872, 0.8455], ["O", 0.261, 0.0579, 0.6103], ["O", 0.9015, 0.37, 0.0028], ["O", 0.8063, 0.9785, 0.7379], ["O", 0.1078, 0.9773, 0.2122], ["O", 0.6002, 0.0718, 0.7806], ["O", 0.7761, 0.4916, 0.7459], ["O", 0.8588, 0.9043, 0.5269], ["Nb", 0.4758, 0.3261, 0.5191], ["Nb", 0.8851, 0.8044, 0.9776], ["Nb", 0.1902, 0.715, 0.625], ["O", 0.864, 0.6252, 0.9455], ["O", 0.8971, 0.0402, 0.3153], ["O", 0.2152, 0.6839, 0.092], ["Y", 0.5332, 0.4944, 0.0079], ["O", 0.9966, 0.5464, 0.3878], ["Nb", 0.3638, 0.6999, 0.1343], ["Nb", 0.1706, 0.3337, 0.2383], ["O", 0.7005, 0.5045, 0.0983], ["O", 0.6706, 0.2042, 0.2242], ["O", 0.0, 0.1616, 0.1196], ["O", 0.3552, 0.6745, 0.6822], ["O", 0.3829, 0.4613, 0.5633], ["O", 0.2042, 0.9152, 0.9879], ["O", 0.4659, 0.1219, 0.1559], ["Nb", 0.4623, 0.073, 0.7208], ["Nb", 0.0112, 0.2493, 0.9964], ["O", 0.6345, 0.316, 0.4995], ["O", 0.0989, 0.0815, 0.431], ["O", 0.0251, 0.0042, 0.6735], ["Nb", 0.8505, 0.4796, 0.1129], ["O", 0.1077, 0.368, 0.1043], ["O", 0.5115, 0.5632, 0.84], ["O", 0.5795, 0.5975, 0.6081], ["O", 0.2612, 0.8185, 0.5211], ["Nb", 0.6787, 0.3644, 0.7685], ["O", 0.3813, 0.3726, 0.9581], ["O", 0.8639, 0.4162, 0.2542], ["O", 0.5312, 0.69, 0.0882], ["O", 0.9246, 0.7851, 0.8143], ["O", 0.0474, 0.3591, 0.531], ["O", 0.1571, 0.2521, 0.9249], ["O", 0.3482, 0.03, 0.3668], ["Nb", 0.3779, 0.166, 0.2741], ["O", 0.2112, 0.4729, 0.3164], ["O", 0.764, 0.7692, 0.0802], ["Nb", 0.8909, 0.6112, 0.7882], ["O", 0.3828, 0.9506, 0.8008], ["Nb", 0.6196, 0.8196, 0.1299], ["O", 0.0229, 0.5516, 0.7629], ["O", 0.1269, 0.759, 0.2791], ["O", 0.4579, 0.192, 0.6044], ["O", 0.6032, 0.8251, 0.2804], ["O", 0.9561, 0.599, 0.1498], ["Nb", 0.1632, 0.8503, 0.1412], ["Nb", 0.9316, 0.397, 0.4227], ["Y", 0.0997, 0.1524, 0.5957], ["Nb", 0.2926, 0.3104, 0.8524], ["O", 0.3974, 0.5216, 0.1345], ["Nb", 0.3311, 0.9642, 0.5109], ["O", 0.3728, 0.6581, 0.2953], ["O", 0.8361, 0.9504, 0.95], ["O", 0.8221, 0.6947, 0.6526], ["O", 0.8373, 0.2603, 0.4219], ["O", 0.7593, 0.2283, 0.7531], ["Nb", 0.3715, 0.4966, 0.2919], ["O", 0.3255, 0.8525, 0.1738], ["Nb", 0.6876, 0.2085, 0.3857], ["O", 0.4865, 0.4412, 0.3791]]}, "structure_after_r2scan": {"lattice_angstrom": [[11.382, 0.264, -0.556], [0.264, 11.53, 0.13], [-0.556, 0.13, 12.002]], "sites_fractional": [["O", 0.0163, 0.7768, 0.6023], ["O", 0.4448, 0.9665, 0.5937], ["O", 0.1523, 0.5753, 0.5523], ["O", 0.5492, 0.3859, 0.6801], ["Nb", 0.4427, 0.5502, 0.6768], ["Y", 0.7887, 0.8706, 0.3521], ["O", 0.9167, 0.1595, 0.9067], ["Nb", 0.7078, 0.6041, 0.5225], ["O", 0.6981, 0.7149, 0.4203], ["O", 0.1737, 0.791, 0.7628], ["Nb", 0.045, 0.6325, 0.2957], ["O", 0.5015, 0.2123, 0.3918], ["O", 0.3083, 0.4445, 0.7303], ["O", 0.9368, 0.7161, 0.3616], ["O", 0.5522, 0.9692, 0.0287], ["Nb", 0.2038, 0.4125, 0.5843], ["Nb", 0.6232, 0.1004, 0.1165], ["Nb", 0.9127, 0.9077, 0.6556], ["O", 0.6925, 0.1513, 0.9969], ["Nb", 0.305, 0.8105, 0.8641], ["O", 0.7888, 0.4739, 0.4626], ["O", 0.7179, 0.9758, 0.1822], ["O", 0.6098, 0.3778, 0.9465], ["Nb", 0.0516, 0.0833, 0.2786], ["O", 0.0308, 0.2513, 0.338], ["O", 0.3621, 0.1834, 0.8213], ["O", 0.3429, 0.3399, 0.2753], ["O", 0.1658, 0.2967, 0.6908], ["O", 0.6796, 0.0283, 0.403], ["O", 0.3664, 0.6704, 0.9063], ["O", 0.2121, 0.1845, 0.2532], ["O", 0.2188, 0.3078, 0.4715], ["O", 0.0365, 0.8258, 0.0419], ["Nb", 0.7617, 0.0945, 0.8524], ["O", 0.251, 0.0661, 0.6256], ["O", 0.8872, 0.3792, 0.0023], ["O", 0.8073, 0.0121, 0.7339], ["O", 0.142, 0.976, 0.2001], ["O", 0.5881, 0.0707, 0.7892], ["O", 0.7892, 0.4896, 0.7887], ["O", 0.8202, 0.8969, 0.5304], ["Nb", 0.5042, 0.3122, 0.5371], ["Nb", 0.8935, 0.8049, 0.9679], ["Nb", 0.1697, 0.7249, 0.6139], ["O", 0.8829, 0.6368, 0.9422], ["O", 0.9294, 0.0016, 0.3126], ["O", 0.2937, 0.6933, 0.1235], ["Y", 0.4948, 0.5326, 0.9959], ["O", 0.0351, 0.4677, 0.3486], ["Nb", 0.4363, 0.7314, 0.2079], ["Nb", 0.1595, 0.3551, 0.2817], ["O", 0.6951, 0.5468, 0.0728], ["O", 0.6676, 0.2062, 0.2361], ["O", 0.997, 0.1587, 0.1282], ["O", 0.3434, 0.68, 0.6741], ["O", 0.37, 0.4541, 0.5418], ["O", 0.2446, 0.8815, 0.9854], ["O", 0.4555, 0.1313, 0.1572], ["Nb", 0.4372, 0.0629, 0.7253], ["Nb", 0.0024, 0.2544, 0.0051], ["O", 0.659, 0.257, 0.54], ["O", 0.1434, 0.053, 0.4276], ["O", 0.0081, 0.0254, 0.6353], ["Nb", 0.8425, 0.4944, 0.1068], ["O", 0.0943, 0.3682, 0.1408], ["O", 0.5399, 0.5505, 0.8109], ["O", 0.5593, 0.6001, 0.5826], ["O", 0.2329, 0.8278, 0.5134], ["Nb", 0.6626, 0.3948, 0.8126], ["O", 0.3568, 0.3977, 0.9467], ["O", 0.8377, 0.4161, 0.2415], ["O", 0.5215, 0.7252, 0.0637], ["O", 0.9082, 0.7957, 0.801], ["O", 0.0123, 0.3677, 0.5356], ["O", 0.1396, 0.2758, 0.9277], ["O", 0.3649, 0.0341, 0.3763], ["Nb", 0.3782, 0.1645, 0.2812], ["O", 0.226, 0.517, 0.3079], ["O", 0.7849, 0.7734, 0.0809], ["Nb", 0.8961, 0.6155, 0.7823], ["O", 0.3973, 0.9266, 0.8066], ["Nb", 0.6339, 0.8397, 0.0973], ["O", 0.0362, 0.5593, 0.7631], ["O", 0.1395, 0.7502, 0.255], ["O", 0.4322, 0.1975, 0.6085], ["O", 0.5947, 0.8114, 0.2441], ["O", 0.9605, 0.6031, 0.1604], ["Nb", 0.1981, 0.8388, 0.1334], ["Nb", 0.9073, 0.3743, 0.4055], ["Y", 0.0861, 0.1729, 0.5578], ["Nb", 0.272, 0.3167, 0.8441], ["O", 0.4622, 0.5353, 0.1837], ["Nb", 0.2953, 0.9793, 0.5063], ["O", 0.4178, 0.6627, 0.3497], ["O", 0.8052, 0.9469, 0.9417], ["O", 0.809, 0.6607, 0.6357], ["O", 0.8419, 0.2266, 0.4253], ["O", 0.7315, 0.2496, 0.7881], ["Nb", 0.4022, 0.499, 0.3171], ["O", 0.3562, 0.8757, 0.2073], ["Nb", 0.6812, 0.1797, 0.3945], ["O", 0.5283, 0.4316, 0.4087]]}, "run_times": ["r²SCAN and HSE06 on the channel's crystal in our DFT code (8 atoms): 52 s on 16 vCPUs (AMD EPYC).", "melt and quench of the insulator on the channel with PET-MAD, 10 runs (243 atoms): 661 to 1,520 s each on 16 vCPUs (AMD EPYC, Intel Xeon).", "r²SCAN relaxation of the stack in our DFT code, 10 runs (243 atoms): 390 to 899 s each on 16 vCPUs (AMD EPYC, Intel Xeon).", "melt, quench and vibrations of the glass with PET-MAD, on its energy's gradient, 6 runs (102 atoms): 5,546 to 5,752 s each on 4 vCPUs (AMD EPYC).", "r²SCAN relaxation of the glass in our DFT code, 6 runs (102 atoms): 183 to 516 s each on 16 vCPUs (AMD EPYC).", "levels of the glass in our DFT code, once with HSE06 and twice with dielectric-dependent PBE0, 6 runs (102 atoms): 300 to 372 s each on 16 vCPUs (AMD EPYC, Intel Xeon)."]}